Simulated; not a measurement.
{"formula": "Y12Ru6Bi", "space_group": "Im-3", "property": "Bader charges", "method": {"name": "r²SCAN, with Bader's analysis of the density", "program": "our DFT code", "known_error": "In our tests on over 100 crystals, our DFT code's and VASP's mean charges of an element differed by 0.01 e in the median, and by about 0.3 e at most, in perchlorates, where our DFT code's match a calculation with all the electrons."}, "notes": ["A Bader charge is not an oxidation state: in a salt it's usually smaller, and in an alloy it also counts how the atoms share the space.", "Our own script averages the atoms' charges, and gives any maximum of the density on a bond between two like atoms of a non-metal or metalloid to those atoms.", "Electrons between the atoms, as in an electride, count as an atom's unless the density has a maximum there.", "The values leave out spin–orbit coupling."], "caution": "The crystal's structure or ground state is in some doubt; see the notes after the results.", "structure": {"cell": {"a": 9.899}, "sites": [["Y", "24g", 0, 0.1966, 0.2998], ["Ru", "12e", 0.1211, 0, 0.5], ["Bi", "2a", 0, 0, 0]], "relaxed_in": "r²SCAN", "starting_structure": "a calculated one from the Alexandria database"}, "values": {"mean_charges_e": {"Y": 1.29, "Ru": -2.12, "Bi": -2.02}, "mean_basin_volumes_Å3": {"Y": 19.9, "Ru": 31.4, "Bi": 48.9}, "electrons_outside_the_atoms_per_formula_unit": 0.77}, "ground_state": {"method": "r²SCAN", "program": "our DFT code", "energy_above_hull_meV_per_atom": 69, "magnetic_order": "ferromagnetic", "kind_of_order_is_decided_in_this_method": false}, "notes_on_the_results": {"notes": ["The density has maxima away from the nuclei, whose 0.77 electrons per formula unit belong to no atom.", "The remaining notes are on the crystal's structure and ground state.", "The magnetic order is undecided, since the lowest states are too close to rank with confidence. DFT often gives a metal weak moments that the real one lacks, so this one's may not be real."]}, "run_times": {"this_property": ["Our DFT code, r²SCAN single point with Bader charges (19 atoms, 6×6×6 k-mesh, spin-polarised): 48 s on 16 vCPUs (Intel Xeon)."]}}